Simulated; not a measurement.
{"formula": "Ba4Sn3O10", "space_group": "Cmce", "property": "refractive index and optical absorption", "method": {"name": "r²SCAN by independent particles, moved to HSE06's gap, without excitons, local fields, phonons or spin–orbit coupling", "program": "dft", "known_error": "In our tests on 54 crystals with direct gaps over 1.2 eV, it missed the refractive index measured below the gap by 3% on average, while Abbe numbers were about a quarter too high, and absorption near the edge was often only half the measured."}, "notes": ["The remaining notes are on the crystal's structure and ground state.", "The gap in r²SCAN is typically 20 to 30% too narrow, by our tests."], "caution": "The crystal's structure or ground state is in some doubt; see the notes after the results.", "values": {"refractive_index_at_long_wavelengths": 1.9, "electronic_permittivity": 3.62, "refractive_index_at_589_nm": 1.94, "refractive_index_at_589_nm_by_polarisation": {"along a": 1.92, "along b": 1.97, "along c": 1.92}, "birefringence_at_long_wavelengths": 0.048, "birefringence_at_589_nm": 0.051, "abbe_number": 39, "onset_of_direct_absorption_at_1_per_μm_eV": 4.89, "onset_above_band_gap_eV": 0.24, "onset_of_direct_absorption_at_10_per_μm_eV": 5.61, "direct_absorption_at_589_nm_per_μm": 0, "efficiency_of_an_ideal_solar_cell_0.5_μm_thick_by_direct_absorption_percent": 0.0}, "structure": {"cell": {"a": 5.983, "b": 13.424, "c": 13.841}, "sites": [["Ba", "8f", 0, 0.032, 0.3573], ["Ba", "8f", 0, 0.2357, 0.114], ["Sn", "4a", 0, 0, 0], ["Sn", "8f", 0, 0.1353, 0.8452], ["O", "8e", 0.25, 0.3858, 0.25], ["O", "8f", 0, 0.0315, 0.1456], ["O", "8f", 0, 0.2181, 0.3362], ["O", "16g", 0.2271, 0.1116, 0.9622]], "relaxed_in": "r²SCAN", "starting_structure": "a calculated one from the Materials Project"}, "ground_state": {"method": "r²SCAN", "program": "dft", "energy_above_hull_meV_per_atom": 80, "magnetic_order": "none"}, "notes_on_the_results": {"notes": ["Every transition is moved up by 0.93 eV, which makes the least direct gap 4.68 eV, as in HSE06. The band gap in HSE06 is 4.66 eV, and without phonons nothing is absorbed between the two.", "The transition across r²SCAN's least direct gap, at Γ, is forbidden or nearly so: its Kane energy 2|p|²/m is under 0.01 eV. The first transition at that point whose mean Kane energy is 1 eV or more lies 0.19 eV higher.", "The polarisations' onsets lie close together: their spread, from where one reaches 1 per μm to where all do, is 0.04 eV.", "Up to 12 eV, the mean ε₂, smoothed by 0.1 eV, has a peak of 4.6 at 8.6 eV.", "The onsets share the error of HSE06's gap. In our tests on crystals other than halides to which it gave 4 to 6 eV, HSE06 missed 14 measured band gaps by 0.4 eV on average, nearly always too narrow, and 28 edges of absorption by as much, either way.", "The remaining notes are on the crystal's structure and ground state.", "The crystal lies 80 meV per atom above another structure of this formula, one from the Materials Project in space group I4/mmm."]}, "run_times": {"this_property": ["HSE06 single point with band energies (34 atoms, 12 k-points, bands at 4 k-points): 41 s on 16 vCPUs (AMD EPYC).", "r²SCAN single point with independent-particle optics, 2 runs (34 atoms, 30 k-points): 72 s (1 k-point for the optics, 103 empty bands) and 33 min (153 empty bands, k·p interpolation between the k-points) on 4 vCPUs (AMD EPYC).", "Together these used 2.5 vCPU-hours."]}}